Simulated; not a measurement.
{"material": "amorphous Hf₀.₉P₀.₁O₂.₀₅ on SiGe₃", "family": "amorphous insulators on silicon, germanium and other cubic channels", "design": {"channel": "SiGe3", "host": "Hf", "guest": "P", "share": 0.1, "nitrogen": 0}, "what": "one cell of amorphous Hf₀.₉P₀.₁O₂.₀₅", "formula": "Hf32O74P4", "method": "Quenched from the melt with the learned potential PET-MAD, which also gave the vibrations, and relaxed with its cell in r²SCAN (our DFT code). The gap with vibrations is from one snapshot, so its difference from the gap at rest is noisy. A gap is at Γ. It passes over one filled level for every 20 anions, and up to as many empty ones that are spread over fewer than ten atoms. The optical permittivity is from r²SCAN in VASP.", "check_against_measurements": {"summary": "This method failed its check, against internal photoemission from one group on 12 channels and photoemission from seven groups on silicon. Between channels, a change in the insulator's conduction edge over the channel's valence edge was 0.68 eV off (root mean square), where 0.5 was allowed and predicting no change gives 0.70. A change of insulator was 0.69 eV off for electrons, against 0.64, and 0.87 for holes, against 0.92. Without silica, both were about twice as far off as predicting no change. Against internal photoemission, the conduction edges of insulators other than silica lay 0.5 eV too low on silicon, on average, and 0.5 eV too high on germanium. Barriers for holes were 0.7 eV too high on average, and Al₂O₃'s and HfO₂'s on silicon 0.9 to 2.3 eV too high. Nine of the alloy channels weren't compared, SiGe among them. The channel's gap, which the barrier for electrons subtracts, is unchecked, as are the density, the permittivity and the bonds.", "properties": {}}, "caveats": ["By our own rule, a cell is partly crystallised if its cations' strongest Bragg peak is over half a perfect crystal's. Glassy ones have 0.15 to 0.4 of it, and some lie between.", "The hybrid's gaps of these glasses can miss those of real films by about 2 eV either way. Silica's is 9.9 eV against a measured 8.9 (Afanas'ev and Stesmans, 2000)."], "quench_ps": 14.4, "partly_crystallised": false, "density_g_cm3": 7.776, "optical_permittivity_zz": 3.71, "gap_ev": {"r2scan": 4.709, "hse06": 5.801, "dielectric_dependent_pbe0": 6.755, "dielectric_dependent_pbe0_with_vibrations": 6.336}, "cations": {"Hf": {"anions_around": 6.25, "median_bond_angstrom": 2.091}, "P": {"anions_around": 4.0, "median_bond_angstrom": 1.542}}, "largest_force_left_ev_angstrom": 0.039, "structure_from_learned_potential": {"lattice_angstrom": [[11.556, 0.0, 0.0], [0.0, 11.556, 0.0], [0.0, 0.0, 11.556]], "sites_fractional": [["O", 0.3651, 0.0386, 0.4522], ["Hf", 0.0411, 0.821, 0.1763], ["O", 0.9698, 0.2087, 0.7012], ["O", 0.1019, 0.2844, 0.4718], ["Hf", 0.0353, 0.9252, 0.8515], ["O", 0.5016, 0.4433, 0.357], ["Hf", 0.8715, 0.7181, 0.016], ["O", 0.1302, 0.6949, 0.2715], ["O", 0.0349, 0.6746, 0.5533], ["Hf", 0.218, 0.0155, 0.3514], ["O", 0.3837, 0.8466, 0.5819], ["O", 0.7547, 0.0536, 0.4315], ["O", 0.5794, 0.9985, 0.5251], ["Hf", 0.4394, 0.5411, 0.9807], ["O", 0.0413, 0.6595, 0.0828], ["O", 0.5657, 0.7676, 0.4934], ["O", 0.2318, 0.1603, 0.6381], ["Hf", 0.5957, 0.136, 0.3732], ["Hf", 0.1064, 0.2872, 0.6464], ["O", 0.964, 0.5115, 0.3672], ["O", 0.5027, 0.3759, 0.9905], ["Hf", 0.8343, 0.3768, 0.3053], ["Hf", 0.6096, 0.3908, 0.4826], ["O", 0.1566, 0.7386, 0.8791], ["Hf", 0.1239, 0.7176, 0.6887], ["O", 0.2961, 0.8525, 0.35], ["O", 0.2966, 0.6373, 0.6603], ["O", 0.5562, 0.6678, 0.993], ["Hf", 0.1855, 0.0548, 0.0836], ["Hf", 0.4592, 0.7146, 0.6621], ["O", 0.7727, 0.4559, 0.4563], ["O", 0.7177, 0.4683, 0.8877], ["O", 0.7527, 0.6096, 0.0893], ["O", 0.7256, 0.1069, 0.6387], ["O", 0.4171, 0.7755, 0.8187], ["P", 0.6504, 0.6674, 0.4623], ["O", 0.7317, 0.3573, 0.1646], ["P", 0.098, 0.2806, 0.3409], ["O", 0.4465, 0.2623, 0.7969], ["Hf", 0.4012, 0.2355, 0.63], ["O", 0.1178, 0.5565, 0.766], ["Hf", 0.7931, 0.762, 0.7084], ["Hf", 0.6169, 0.7056, 0.1597], ["O", 0.9211, 0.3417, 0.9284], ["O", 0.3712, 0.39, 0.1934], ["O", 0.1741, 0.1813, 0.2963], ["O", 0.5016, 0.2334, 0.4809], ["Hf", 0.4996, 0.9876, 0.139], ["Hf", 0.0659, 0.5314, 0.225], ["O", 0.1705, 0.8909, 0.7161], ["O", 0.2164, 0.8472, 0.1084], ["O", 0.5238, 0.1707, 0.2139], ["O", 0.4199, 0.0668, 0.6984], ["Hf", 0.098, 0.2961, 0.9738], ["O", 0.8357, 0.5944, 0.6947], ["O", 0.0501, 0.1426, 0.027], ["O", 0.6249, 0.9678, 0.8295], ["O", 0.6184, 0.7404, 0.7315], ["O", 0.092, 0.9815, 0.2257], ["O", 0.7698, 0.7765, 0.8857], ["O", 0.5062, 0.5511, 0.1665], ["O", 0.1512, 0.3352, 0.8141], ["O", 0.6605, 0.2062, 0.8553], ["Hf", 0.2728, 0.9895, 0.6151], ["O", 0.9304, 0.5694, 0.9215], ["O", 0.6371, 0.8601, 0.0831], ["Hf", 0.9137, 0.5556, 0.5272], ["Hf", 0.3016, 0.7335, 0.221], ["Hf", 0.5978, 0.3683, 0.8061], ["O", 0.7715, 0.69, 0.5122], ["O", 0.1988, 0.976, 0.9281], ["O", 0.2869, 0.3715, 0.6238], ["O", 0.5456, 0.3685, 0.6396], ["O", 0.3269, 0.6712, 0.0519], ["O", 0.9806, 0.431, 0.6309], ["Hf", 0.8808, 0.449, 0.7815], ["Hf", 0.4587, 0.8907, 0.4167], ["Hf", 0.1131, 0.5784, 0.9444], ["O", 0.9052, 0.0288, 0.8299], ["O", 0.4881, 0.1134, 0.0073], ["O", 0.2606, 0.2189, 0.0418], ["O", 0.9887, 0.863, 0.0047], ["O", 0.9191, 0.4632, 0.1676], ["O", 0.4624, 0.5209, 0.8016], ["O", 0.6996, 0.2739, 0.376], ["O", 0.8768, 0.7827, 0.1803], ["O", 0.1461, 0.985, 0.4964], ["O", 0.1139, 0.444, 0.0644], ["Hf", 0.8195, 0.1648, 0.7688], ["Hf", 0.2952, 0.8209, 0.948], ["Hf", 0.4259, 0.2554, 0.0918], ["P", 0.4295, 0.4888, 0.2583], ["O", 0.5867, 0.5706, 0.5307], ["O", 0.5637, 0.9738, 0.3032], ["O", 0.6565, 0.6543, 0.3314], ["O", 0.3378, 0.5755, 0.2987], ["O", 0.4433, 0.9015, 0.9923], ["O", 0.3352, 0.0322, 0.1857], ["Hf", 0.5219, 0.0986, 0.84], ["Hf", 0.2873, 0.4862, 0.7499], ["O", 0.1486, 0.3919, 0.2902], ["O", 0.7648, 0.3387, 0.7195], ["Hf", 0.5865, 0.8181, 0.9008], ["O", 0.9671, 0.7943, 0.7531], ["Hf", 0.8022, 0.4434, 0.0401], ["P", 0.7117, 0.0085, 0.5479], ["O", 0.2765, 0.5018, 0.9233], ["O", 0.471, 0.7899, 0.2347], ["O", 0.7704, 0.902, 0.5987], ["O", 0.9696, 0.265, 0.3052]]}, "structure_after_r2scan": {"lattice_angstrom": [[11.035, -0.021, 0.062], [-0.021, 11.812, 0.29], [0.062, 0.29, 11.508]], "sites_fractional": [["O", 0.3681, 0.0423, 0.4411], ["Hf", 0.0264, 0.8065, 0.166], ["O", 0.9075, 0.2538, 0.7436], ["O", 0.0788, 0.2676, 0.4854], ["Hf", 0.0514, 0.9074, 0.8407], ["O", 0.5091, 0.4418, 0.3634], ["Hf", 0.8807, 0.693, 0.9876], ["O", 0.1248, 0.6869, 0.2668], ["O", 0.0359, 0.6769, 0.5509], ["Hf", 0.2093, 0.0074, 0.3452], ["O", 0.3921, 0.8566, 0.5746], ["O", 0.7648, 0.0587, 0.4078], ["O", 0.5902, 0.9971, 0.5204], ["Hf", 0.4517, 0.5456, 0.9937], ["O", 0.0464, 0.6506, 0.0751], ["O", 0.5753, 0.775, 0.4788], ["O", 0.209, 0.1503, 0.652], ["Hf", 0.5787, 0.1531, 0.3907], ["Hf", 0.0814, 0.2808, 0.6637], ["O", 0.9746, 0.4991, 0.3741], ["O", 0.5165, 0.3807, 0.9959], ["Hf", 0.823, 0.3795, 0.3197], ["Hf", 0.608, 0.3957, 0.5221], ["O", 0.1714, 0.7317, 0.8742], ["Hf", 0.1389, 0.7085, 0.6807], ["O", 0.2978, 0.8468, 0.3533], ["O", 0.3153, 0.6366, 0.6445], ["O", 0.5476, 0.698, 0.9938], ["Hf", 0.1866, 0.0381, 0.0744], ["Hf", 0.4731, 0.7257, 0.6494], ["O", 0.7632, 0.4746, 0.4544], ["O", 0.7185, 0.4488, 0.8853], ["O", 0.743, 0.6008, 0.0581], ["O", 0.7507, 0.1046, 0.6143], ["O", 0.4271, 0.7812, 0.8087], ["P", 0.6555, 0.67, 0.4567], ["O", 0.7176, 0.3482, 0.1844], ["P", 0.0902, 0.2727, 0.3535], ["O", 0.427, 0.2565, 0.819], ["Hf", 0.3746, 0.2392, 0.6528], ["O", 0.1386, 0.5531, 0.763], ["Hf", 0.8123, 0.7536, 0.6858], ["Hf", 0.6485, 0.7187, 0.1522], ["O", 0.9078, 0.3365, 0.9631], ["O", 0.3789, 0.4196, 0.1779], ["O", 0.162, 0.1714, 0.3107], ["O", 0.4985, 0.2385, 0.5224], ["Hf", 0.5099, 0.9762, 0.1311], ["Hf", 0.0708, 0.5198, 0.2246], ["O", 0.1834, 0.8791, 0.708], ["O", 0.2197, 0.8408, 0.103], ["O", 0.4887, 0.2161, 0.2569], ["O", 0.4168, 0.0705, 0.71], ["Hf", 0.083, 0.2834, 0.9943], ["O", 0.8353, 0.585, 0.694], ["O", 0.0419, 0.1229, 0.0293], ["O", 0.6538, 0.9948, 0.8301], ["O", 0.6328, 0.7679, 0.715], ["O", 0.085, 0.9602, 0.2203], ["O", 0.7787, 0.774, 0.8687], ["O", 0.5309, 0.5631, 0.1714], ["O", 0.1218, 0.3137, 0.8334], ["O", 0.6523, 0.2111, 0.8405], ["Hf", 0.2764, 0.9928, 0.6095], ["O", 0.9431, 0.5522, 0.9069], ["O", 0.6481, 0.8749, 0.0668], ["Hf", 0.9178, 0.5522, 0.5261], ["Hf", 0.3031, 0.7351, 0.2265], ["Hf", 0.5756, 0.3754, 0.8097], ["O", 0.782, 0.693, 0.5057], ["O", 0.2071, 0.9657, 0.9188], ["O", 0.2443, 0.3668, 0.6428], ["O", 0.4681, 0.4024, 0.6547], ["O", 0.3198, 0.6597, 0.0542], ["O", 0.9821, 0.4289, 0.6315], ["Hf", 0.8659, 0.4271, 0.7821], ["Hf", 0.4668, 0.9001, 0.4055], ["Hf", 0.1302, 0.5655, 0.943], ["O", 0.933, 0.02, 0.7999], ["O", 0.5154, 0.1289, 0.0361], ["O", 0.2585, 0.2082, 0.0543], ["O", 0.9872, 0.8488, 0.996], ["O", 0.9058, 0.4744, 0.1753], ["O", 0.487, 0.5387, 0.8151], ["O", 0.6956, 0.2808, 0.4133], ["O", 0.8486, 0.7578, 0.1608], ["O", 0.1418, 0.9816, 0.4966], ["O", 0.1185, 0.4363, 0.0716], ["Hf", 0.7949, 0.1215, 0.7748], ["Hf", 0.3088, 0.8118, 0.9447], ["Hf", 0.4241, 0.2632, 0.1065], ["P", 0.4452, 0.4973, 0.2613], ["O", 0.581, 0.584, 0.5363], ["O", 0.5654, 0.0016, 0.2923], ["O", 0.6644, 0.6586, 0.3271], ["O", 0.3509, 0.5828, 0.3036], ["O", 0.45, 0.936, 0.9562], ["O", 0.336, 0.0198, 0.1831], ["Hf", 0.5097, 0.0962, 0.8601], ["Hf", 0.3149, 0.4885, 0.7397], ["O", 0.155, 0.3799, 0.3037], ["O", 0.7041, 0.3831, 0.6761], ["Hf", 0.6006, 0.8304, 0.8832], ["O", 0.9794, 0.7766, 0.7536], ["Hf", 0.7885, 0.4299, 0.0513], ["P", 0.7319, 0.0089, 0.5272], ["O", 0.2944, 0.489, 0.9167], ["O", 0.4815, 0.8048, 0.2207], ["O", 0.7966, 0.9039, 0.5779], ["O", 0.9601, 0.2678, 0.3047]]}, "run_times": ["r²SCAN and HSE06 on the channel's crystal in our DFT code (8 atoms): 227 s on 16 vCPUs (AMD EPYC).", "melt, quench and vibrations of the glass with PET-MAD, 6 runs (110 atoms): 2,249 to 2,726 s each on 4 vCPUs (AMD EPYC).", "r²SCAN relaxation of the glass in our DFT code, 6 runs (110 atoms): 255 to 842 s each on 16 vCPUs (AMD EPYC).", "levels of the glass in our DFT code, once with HSE06 and twice with dielectric-dependent PBE0, 6 runs (110 atoms): 584 to 987 s each on 16 vCPUs (AMD EPYC, Intel Xeon).", "melt and quench of the insulator on the channel with PET-MAD, 10 runs (226 atoms): 733 to 3,907 s each on 16 vCPUs (AMD EPYC, Intel Xeon).", "r²SCAN relaxation of the stack in our DFT code, 10 runs (226 atoms): 285 to 1,036 s each on 16 vCPUs (AMD EPYC, Intel Xeon)."]}